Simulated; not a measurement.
{"property": "migration barrier of a dopant or an impurity", "host": "CdTe", "host_structure": "zinc-blende", "guest": "Sn", "defect": "interstitial Sn", "charge": 2, "unpaired_electrons": 0, "choice_of_charge": "A rough first look in r²SCAN tried the charges +4, +2 and 0. This one was taken as the lowest of those over part of the gap. It needn't be the stable one at a given Fermi level.", "definition": "The highest point of the lowest path that was found on which the guest can travel without end in at least one direction, counted from the defect's lowest form (a form is a relaxed local minimum), at a fixed charge and spin. As for diffusion in equilibrium, the path needn't pass through that form, though a guest that starts there has to get out of it first. The guest may take a host atom's site while that atom stays beside it (within 3.3 Å for the lowest form, unless the path has a lower one, and about 4.7 Å on the way, or 0.3 Å more in the larger cell). It leaves out the energy to form the defect, and any trapping at others.", "method": "Plane-wave PAW DFT in our DFT code, on the host's r²SCAN lattice, with the supercell fixed and all atoms free. Forms were relaxed from many starts and joined by climbing-image elastic bands, in r²SCAN at 420 eV, in 64 sites with 2×2×2 k-points. The search then went on from its low forms and hops in 128 sites with one mean-value k-point. In all it took 50 relaxations and 33 bands in r²SCAN. r²SCAN's barrier is from single points on the deciding structures, at 520 eV with 2×2×2 k-points. HSE06's adds to each of those the change from r²SCAN to HSE06 in the 64-site cell, where both relaxed the forms and the bands. HSE06 had no search of its own. The barrier has no spin polarisation. Single points at 420 eV, with the searches' k-points, then tested the lowest form and the highest saddle against r²SCAN's triplet and, if that lay under 2.5 eV above, against a start with opposite spins. Warnings about magnetism can come from those. A charged cell has a uniform background, and no correction, which would nearly cancel in a barrier. There is no zero-point, thermal, spin–orbit or added dispersion term.", "known_errors": "Against measured barriers of interstitials, r²SCAN missed 13 in covalent semiconductors, mostly silicon, by 0.11 eV on average (at worst 0.75 too low); 5 of H, Li and He in TiO₂, SnO₂ and In₂O₃ by 0.42 eV on average (at worst 1.15 too low); and 10 loosely measured ones, most in nitrides, by 0.43 eV on average (at worst 1.15 too low). HSE06 did about as well. None was of a halogen or in HfO₂, ZrO₂ or Al₂O₃, and a measured barrier can include trapping or be along a harder direction. The search can miss a lower form or path. A second one, with other random starts and twice the effort, moved 3 of 97 barriers by over 0.1 eV. VASP, on the same structures, came within 0.02 eV of 18 r²SCAN barriers of closed-shell defects in hosts with a gap, on average, and 0.11 at worst.", "migration_barrier_eV": {"r2SCAN": 0.81, "HSE06": 0.9}, "r2SCAN_barrier_is_for_travel": "in all three dimensions", "directions": {"about": "These are r²SCAN's as relaxed, and those by extent count from form A. Directions and planes are in the conventional cell, and stand for their equivalents, which together may span more dimensions than one path does. All but the lowest had a lighter search, and so are upper bounds.", "r2SCAN_barriers_by_extent_of_travel_eV": {"in all three dimensions": 0.84}}, "path": {"about": "Structures and energies here are r²SCAN's as relaxed, before the final single points, and energies count from form A. A letter stands for all of a form's copies by symmetry, and a hop may be taken either way. Up to five of the lowest forms are listed, with those on the path. Other atoms than those named may lie well off their sites.", "forms": {"A": {"r2SCAN_energy_eV": 0.0, "is": "Sn between the sites. Nearest to the guest are 4 Cd at 3.15 to 3.16 Å and 6 Te at 3.25 to 3.27 Å."}, "B": {"r2SCAN_energy_eV": 0.3, "is": "Sn between the sites. Nearest to the guest are 4 Te at 2.98 Å and 6 Cd at 3.45 to 3.46 Å."}, "C": {"r2SCAN_energy_eV": 0.59, "is": "Sn 0.4 Å from a site of Cd, with a displaced Cd atom 3.4 Å from it. Nearest to the guest are 3 Te at 2.96 to 3.10 Å, 1 Te at 3.31 Å and 1 Cd at 3.44 Å."}}, "hops": [{"hop": 1, "between": ["A", "C"], "largest_moves": "Cd by 3.1 Å and Sn by 2.5 Å", "r2SCAN_energies_along_it_eV": [0.0, 0.15, 0.49, 0.53, 0.53, 0.84, 0.64], "is_the_highest": true}, {"hop": 2, "between": ["A", "C"], "largest_moves": "Cd by 3.1 Å and Sn by 3.0 Å", "r2SCAN_energies_along_it_eV": [0.0, 0.22, 0.54, 0.51, 0.84, 0.63, 0.64]}], "a_sequence_of_hops_that_repeats": [1, 2], "at_the_highest_saddle": "Nearest to the guest are 2 Te at 2.94 Å, 1 Te at 3.25 Å and 1 Te at 3.62 Å."}, "r2SCAN_as_relaxed_by_sites_in_the_supercell_eV": {"64": 0.84, "128": 0.84, "64, for the larger cell's form and saddle": 0.84}, "structures": {"about": "The cells are the host's r²SCAN ones. The atoms are those within 4.5 Å of the guest, in Å from it, as r²SCAN relaxed them. The saddle needn't lie beside the lowest form.", "space_group": "F-43m (216)", "conventional_cell_ang": [[6.557, 0.0, 0.0], [0.0, 6.557, 0.0], [0.0, 0.0, 6.557]], "supercell_ang": [[0.0, 13.115, 13.115], [13.115, 0.0, 13.115], [13.115, 13.115, 0.0]], "lowest_form": ["Sn 0.00 0.00 0.00", "Cd -1.81 -1.82 -1.82", "Cd -1.80 1.83 1.83", "Cd 1.83 -1.84 1.81", "Cd 1.84 1.82 -1.81", "Te -3.25 0.00 0.00", "Te 0.01 0.00 -3.25", "Te 0.01 0.00 3.26", "Te 0.01 3.26 0.01", "Te 0.00 -3.26 0.00", "Te 3.27 0.00 0.01"], "highest_saddle": ["Sn 0.00 0.00 0.00", "Te 1.13 0.94 -2.54", "Te 1.13 -2.55 0.94", "Te -2.74 1.23 1.23", "Te -1.98 -2.14 -2.14", "Cd 2.73 2.57 -0.83", "Cd 2.73 -0.83 2.57", "Cd -0.56 2.71 2.71", "Cd -3.80 -0.60 -0.60", "Te 0.99 4.14 0.85", "Te 0.99 0.85 4.14", "Te 4.25 0.90 0.90"]}, "warnings_in_any_run_including_those_set_aside": {"cutoff_below_recommended": "The cutoff of 420 eV is below the recommended 500 eV.", "neb_end_point": "The last end point is roughly 0.005 eV above its minimum, with a residual force of 0.0425 eV/Å, so the barrier from this end point is underestimated.", "lost_moment": "An atom or the cell lost its initial magnetic moment."}, "run_times": ["a first look at one charge, with several r²SCAN relaxations side by side, in our DFT code (65 atoms): 1,336 s on 16 vCPUs (AMD EPYC).", "a stretch of the search, which is many r²SCAN relaxations and elastic bands, in our DFT code, 6 runs (65 to 129 atoms): 720 to 6,484 s each on 16 vCPUs (AMD EPYC).", "r²SCAN single point, in our DFT code, 2 runs (65 atoms): 99 to 130 s each on 16 vCPUs (AMD EPYC).", "r²SCAN single point, at the higher cutoff and on the finer mesh, in our DFT code, 2 runs (129 atoms): 376 s each on 16 vCPUs (AMD EPYC).", "relaxations in r²SCAN and then in HSE06, in our DFT code (65 atoms): 752 s on 16 vCPUs (AMD EPYC).", "elastic bands in r²SCAN and then in HSE06, with their ends' relaxations, in our DFT code (65 atoms): 2,078 s on 32 vCPUs (AMD EPYC).", "HSE06 single point, in our DFT code (65 atoms): 536 s on 16 vCPUs (AMD EPYC).", "r²SCAN single points that test a closed shell against spin-polarised states, in our DFT code (129 atoms): 939 s on 16 vCPUs (AMD EPYC).", "r²SCAN and HSE06 single points that test a closed shell against spin-polarised states, in our DFT code, 2 runs (65 atoms): 3,302 to 4,111 s each on 16 vCPUs (AMD EPYC)."]}